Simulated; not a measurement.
{"formula": "RbHfF5", "space_group": "Cmce", "property": "point defect", "of": {"defect": "Al on Hf's site"}, "method": {"name": "HSE06 supercell at one k-point, with the atoms held where r²SCAN left them after a search in PBEsol, and corrected for its size", "program": "VASP 6.6.1, with our DFT code for the band gap and the permittivities, and pydefect 0.10.1 for the correction", "known_error": "Only two deep acceptors' levels were checked, which were 0.06 and 0.13 eV deeper than measured; it binds localised holes less deeply than our study in r²SCAN, by up to 2 eV in the widest gaps."}, "notes": ["Charges from +3 to −1 were calculated, in a supercell of 84 atoms whose images lie 11.1 Å apart. There, at one mean-value k-point, away from Γ, VASP relaxed 20 defect structures with PBEsol, and then, with r²SCAN, the best at each charge that the defect held. A relaxation stops, often at its first step in the second functional, once it is predicted to gain under 4 meV more in the first or 8 meV in the second, and that gain is counted. One that runs out of steps may have up to 50 meV left. The size correction (after Kumagai and Oba) uses a static permittivity of 6.3 to 9.2 by axis.", "Only the nearest neighbours are listed, so longer bonds may be left out.", "The remaining notes are on the crystal's structure and ground state.", "The gap of a halide in r²SCAN is typically 25 to 35% too narrow, by our tests."], "caution": "Some of these results are doubtful; see the notes after them.", "structure": {"cell": {"a": 13.326, "b": 7.921, "c": 7.917}, "sites": [["Rb", "8d", 0.2033, 0, 0], ["Hf", "8f", 0, 0.1621, 0.3385], ["F", "8d", 0.4121, 0, 0], ["F", "8f", 0, 0.063, 0.7907], ["F", "8f", 0, 0.2096, 0.0643], ["F", "16g", 0.1443, 0.2142, 0.2895]], "relaxed_in": "r²SCAN", "starting_structure": "a measured one from the Crystallography Open Database"}, "values": {"host_band_gap_eV": 9.11, "stable_charges": null, "transition_levels": [{"charges": "+2/0", "above_valence_band_eV": null, "below_conduction_band_eV": null}, {"charges": "0/-1", "above_valence_band_eV": 1.61, "below_conduction_band_eV": 7.51}]}, "ground_state": {"method": "r²SCAN", "program": "our DFT code", "energy_above_hull_meV_per_atom": 0, "magnetic_order": "none"}, "notes_on_the_results": {"notes": ["VASP then ran HSE06 on three of the defect's structures and on the perfect cell, with the atoms held. Those are the states that were stable in r²SCAN or might become so, and the hybrid hasn't tested any other charge. The valence-band top is the perfect cell's highest level, moved by r²SCAN's step from its k-point to the true top, and the gap of 9.1 eV is HSE06's by our DFT code. These values leave out spin–orbit coupling, which narrows the ground state's gap by 0.03 eV.", "As the Fermi level rises through the gap, the defect's charge seems to go from +2 to 0, then −1. (+2/0) isn't settled: at a charge of +1, a further electron may well be held like the one before it, but this method can't show by how much. Whatever that state's energy, the charges +2 and 0 cross 0.89 eV above the valence-band top and 8.22 eV below the conduction-band bottom. The charge of 0 may not be stable at all, since the state at a charge of +1 may lie lower. (0/−1) lies 1.61 eV above the valence-band top and 7.51 eV below the conduction-band bottom.", "Counting from the valence-band top, the study from r²SCAN's energies, in the same gap, has (+2/0) unsettled at 0.34 eV; (0/−1) at 3.02 eV. That study's energy at a charge of 0 isn't plain r²SCAN's, whose self-interaction tends to spread a carrier. The trapped hole's energy is taken from its orbital, as calculated in the same structure without that carrier.", "At a charge of −1, it has 6 F at 1.76 to 1.89 Å, where Hf had 8 F at 2.00 to 2.21 Å (of which 2 F are now 2.87 Å away), and lies 0.5 Å off the site. At a charge of 0, with one unpaired electron and 93% of the atoms' spin on two F, it has 6 F at 1.73 to 1.92 Å, where Hf had 8 F at 2.00 to 2.21 Å (of which 2 F are now 2.82 to 2.98 Å away), and lies 0.6 Å off the site. At a charge of +2, with one unpaired electron and 93% of the atoms' spin on two F, it has 6 F at 1.71 to 2.03 Å, where Hf had 8 F at 2.00 to 2.21 Å (of which 2 F are now 2.94 to 2.97 Å away), and lies 0.7 Å off the site, and one F atom has moved 1.1 Å towards the defect's site, and two F have formed a bond of 1.63 Å.", "At a charge of +2, HSE06 leaves a force of 1.1 eV/Å, net of any in the perfect cell, on an atom, so that state might gain up to some tenths of an eV by relaxing. With self-interaction taken out, the study in r²SCAN traps a hole 3.02 eV from the valence-band top, at a charge of 0. Methods can differ by half an eV or more on such a carrier, even on one structure.", "HSE06 often makes so wide a gap too narrow, by a few tenths of an eV or, in the widest, by over 2 eV, so levels may lie further from one edge or both than is given, and one just inside the true gap may be missed.", "The remaining notes are on the crystal's structure and ground state.", "The crystal's relaxation began in space group P2_1/c with 28 atoms in the primitive cell, and ended within 0.03 Å of the higher symmetry of space group Cmce."]}, "run_times": {"this_property": ["Our DFT code, r²SCAN single point (28 atoms, 3×3×3 k-mesh): 22 s on 4 vCPUs (Intel Xeon).", "Our DFT code, r²SCAN single point (28 atoms, 90 k-points): 8 s on 16 vCPUs (AMD EPYC).", "Our DFT code, HSE06 single point with band energies (28 atoms, 20 k-points, bands at 3 k-points): 3.7 min on 16 vCPUs (AMD EPYC).", "Our DFT code, r²SCAN single point with band energies (28 atoms, 48 k-points, bands at 4 k-points): 14 s on 16 vCPUs (Intel Xeon).", "Our DFT code, r²SCAN DFPT Γ-point phonons, permittivity and Born charges with their ground state (28 atoms, 3×3×3 k-mesh, further k-points of its own for the field's response): 77 s on 16 vCPUs (AMD EPYC).", "pydefect, finite-size charge corrections, 32 runs: 2 to 6 s each on 4 vCPUs, summing to 98 s.", "Its runs, timed or not, include those on the perfect crystal, and the semilocal search for the defect's structures."]}}